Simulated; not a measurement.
{"formula": "Sr2Si5N8", "space_group": "Pmn2_1", "property": "relaxed structure and ground state", "method": {"name": "MS2", "program": "VASP 6.6.1", "in_general": "The crystal is relaxed with density functional theory in VASP, a plane-wave PAW code, using MS2, a meta-GGA functional, with spin. DFT starts from a learned potential's guess (PET-MAD or PET-OMat) where that lies near the starting structure, and from the starting structure too where the guess goes far. A few collinear magnetic orders are tried wherever a moment survives, and the relaxation keeps the starting symmetry unless such an order lowers it. All this is at 0 K, for perfectly ordered crystals, without zero-point energy, spin–orbit coupling, a Hubbard U or long-range dispersion forces. VASP gives the energies, forces and stresses, and our own optimiser moves the atoms and the cell, with the stress corrected for the finite cutoff. In our tests, runs on one structure settled in states up to 0.17 eV per atom apart, and volumes were up to 8% too small."}, "values": {"volume_Å3_per_atom": 12.09, "density_g_per_cm3": 3.92, "formation_energy_eV_per_atom": -1.232, "band_gap_eV": 3.43, "least_direct_gap_eV": 3.47, "magnetic_order": "none"}, "structure": {"cell": {"a": 5.696, "b": 6.834, "c": 9.315}, "sites": [["Sr", "2a", 0, 0.1189, 0], ["Sr", "2a", 0, 0.1301, 0.3699], ["Si", "2a", 0, 0.5804, 0.9075], ["Si", "2a", 0, 0.5986, 0.4672], ["Si", "2a", 0, 0.9455, 0.6914], ["Si", "4b", 0.2481, 0.6677, 0.1859], ["N", "2a", 0, 0.4137, 0.5955], ["N", "2a", 0, 0.5737, 0.0971], ["N", "2a", 0, 0.8098, 0.847], ["N", "2a", 0, 0.8257, 0.5306], ["N", "4b", 0.248, 0.0868, 0.6969], ["N", "4b", 0.2493, 0.556, 0.3579]], "relaxed_in": "MS2", "starting_structure": "a calculated one from the Materials Project", "before_relaxation": {"space_group": "Pmn2_1", "cell": {"a": 5.708, "b": 6.839, "c": 9.331}, "sites": [["Sr", "2a", 0, 0.1175, 0], ["Sr", "2a", 0, 0.1288, 0.3683], ["Si", "2a", 0, 0.5801, 0.907], ["Si", "2a", 0, 0.5981, 0.4662], ["Si", "2a", 0, 0.9453, 0.6907], ["Si", "4b", 0.2483, 0.6672, 0.1852], ["N", "2a", 0, 0.4141, 0.5949], ["N", "2a", 0, 0.5747, 0.0964], ["N", "2a", 0, 0.8091, 0.8459], ["N", "2a", 0, 0.8251, 0.5301], ["N", "4b", 0.247, 0.0873, 0.6963], ["N", "4b", 0.2494, 0.5559, 0.3571]]}}, "notes_on_the_results": {"notes": ["Relaxed Sr₂Si₅N₈: space group Pmn2_1, 30 atoms in the primitive cell, 12.09 Å³ per atom, 3.92 g/cm³", "Neighbours: Sr1 has 10 N at 2.55 to 3.24 Å and 1 Si at 3.11 Å [1 more N at 3.83 Å]. Sr2 has 8 N (6 at 2.56 to 2.89 and 2 at 3.24 Å) and 4 Si (1 at 3.25, 1 at 3.33 and 2 at 3.34 Å) [2 more N at 3.37 Å]. Si1, Si2 and Si4 have 4 N at 1.66 to 1.77 Å [SiN₄ tetrahedron, angles 104 to 116°]. Si3 has 4 N (3 at 1.71 and 1 at 1.72 Å) [SiN₄ tetrahedron, angles 106 to 119°]. N1 has 3 Si (1 at 1.74 and 2 at 1.75 Å) and 1 Sr at 2.86 Å. N2 has 3 Si (2 at 1.76 and 1 at 1.77 Å) and 1 Sr at 3.24 Å. N3 and N4 have 2 Si at 1.66 to 1.72 Å (140 to 142° apart) and 3 Sr (1 at 2.55 to 2.56 and 2 at 2.89 Å). N5 has 2 Si at 1.68 and 1.71 Å (125° apart) and 3 Sr (1 at 2.62, 1 at 2.72 and 1 at 3.16 Å). N6 has 3 Si at 1.77 Å and 2 Sr at 2.95 and 3.24 Å. The shortest Si–Si distance is 2.83 Å and Sr–Sr 3.45 Å.", "Formation energy: −1.232 eV per atom, from fcc Sr (space group Fm-3m), Si (space group Fd-3m) and N₂ molecules.", "Magnetism: no moments survive from a start with parallel spins.", "Band gap (MS2): 3.43 eV, indirect, from a point near k = (0, 0.2, 0) to Γ. At their nearest, the two edges' k-points lie 0.18 Å⁻¹ apart. The least direct gap is 3.47 eV, at Γ. Here k is in the reciprocal axes of the conventional cell."]}, "run_times": {"this_calculation": ["VASP, MS2 single point (30 atoms, 18 k-points, spin-polarised, light settings): 8.9 min on 4 vCPUs (AMD EPYC).", "VASP, MS2 single point (30 atoms, 72 k-points): 2.7 min on 16 vCPUs (Intel Xeon).", "The learned potential PET-OMat, finite-difference Hessian to precondition DFT's relaxation (30 atoms): 16 s on 4 vCPUs (AMD EPYC).", "VASP, MS2 relaxation (30 atoms, 18 k-points, 3 steps): 7.1 min on 16 vCPUs (AMD EPYC).", "VASP, MS2 single point with band energies (30 atoms, 36 k-points, bands at 67 k-points): 7.4 min on 16 vCPUs (Intel Xeon).", "Together these used 5.2 vCPU-hours."]}}